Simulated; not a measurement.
{"formula": "SrPd4CuIn2", "space_group": "R-3m", "property": "optical response and colour of a metal", "method": {"name": "r²SCAN", "program": "dft", "known_error": "In our tests on 21 metals, its reflectance near 633 nm missed the measured one by 4 percentage points in the median, but by 19 to 28 in copper, TiN and AuAl₂, and in an earlier test by 38 in VN."}, "notes": ["The spectrum is that of independent particles, without local fields or spin–orbit coupling. The free electrons' damping isn't calculated, but taken as 0.1 eV. The transitions between bands are smeared by 0.1 eV, and their lifetimes, which would smooth peaks and dips, are left out.", "A reflectance is a flat surface's at normal incidence, and the colour is that of its mirror reflection in daylight. They and ε are means over polarisations. The film is free-standing and has that mean ε, and the sunlight is AM1.5G. The sphere is far smaller than the wavelength, and a value for a range is a mean over photon energy.", "The lowest plasmon is taken as the first energy at which ε₁ rises through zero with an ε₂ under 2, or under 5 if that zero is sharp. The strongest peak of energy loss can lie far higher. Over 8 eV ε₁ often grazes zero, so the plasmon can be many eV wide, and another zero could have counted. Its energy hasn't been tested against measurement."], "values": {"unscreened_plasma_energy_of_free_electrons_eV": 5.68, "least_unscreened_plasma_energy_over_polarisations_eV": 3.98, "polarisation_of_plasmon_and_onset": "across c", "lowest_plasmon_eV": 10.45, "interband_onset_eV": null, "reflectance_percent": {"450 nm": 48, "550 nm": 56, "633 nm": 64, "650 nm": 65}, "permittivity_at_633_nm": {"ε1": -7.8, "ε2": 10}, "interband_ε2": {"0.5 eV": 55, "0.75 eV": 26, "1 eV": 12, "1.25 eV": 13, "1.5 eV": 13, "2 eV": 9.7, "3 eV": 7.0, "5 eV": 4.1}, "plasmonic_quality_−ε1/ε2_at_633_nm": 0.75, "colour_CIELAB": {"L*": 80, "a*": 2, "b*": 9, "C*": 9}, "sunlight_absorbed_by_an_opaque_piece_percent": 33, "daylight_through_a_10_nm_film_percent": 41, "width_of_hyperbolic_range_eV": 0.0, "absorption_of_a_small_sphere_in_water_um2_per_um3": {"400 to 700 nm": 30, "700 to 1350 nm": 5.4}, "mean_interband_ε2_from_800_to_2500_nm": 20}, "structure": {"cell": {"a": 4.484, "c": 26.776}, "sites": [["Sr", "3a", 0, 0, 0], ["Pd", "6c", 0, 0, 0.1315], ["Pd", "6c", 0, 0, 0.4066], ["Cu", "3b", 0, 0, 0.5], ["In", "6c", 0, 0, 0.2349]], "relaxed_in": "r²SCAN", "starting_structure": "a calculated one from the Alexandria database"}, "ground_state": {"method": "r²SCAN", "program": "dft", "energy_above_hull_meV_per_atom": 75, "magnetic_order": "none"}, "notes_on_the_results": {"notes": ["The free electrons' plasma energy is 5.68 eV (6.4 across c and 4.0 along c). The plasmon is given for light polarised across c, where the crystal conducts best. That polarisation's ε₁ first rises through zero at 4.05 eV, but with an ε₂ of 5.1 that is too damped to count as a plasmon. The lowest zero that is sharp, or has little loss, is the plasmon at 10.45 eV.", "Up to 8 eV, the mean ε₂ of the transitions between bands has a local peak of 6.3 at 4.4 eV. For light polarised across c, the ε₂ of the transitions between bands is already over 1 at 0.3 eV, the lowest energy that is looked at, so no onset is given. A clear window, in which it stays under 1 just above the plasmon, is looked for only where the plasmon lies under 5 eV.", "At 633 nm, depending on the polarisation, it reflects 66% across c and 59% along c, a contrast of 7 points.", "The absorption of a small sphere of it in water has no strong, clear peak between 0.5 and 5 eV, but rises to 91 μm² per μm³ by 5 eV. The sphere's plasmon needs ε₁ near −3.5 and a small ε₂.", "From 4.99 eV to 5.91 eV, ε₁ is negative for one polarisation and positive for another, and that is the widest of several such stretches. But to count as hyperbolic it has to be larger in size than ε₂ in both, and no such range is 0.05 eV wide. Within that stretch it comes nearest at 5.74 eV, where ε is −0.47 + 2.9i across c and 0.52 + 3.1i along c."]}, "run_times": {"this_property": ["r²SCAN single point with independent-particle optics (8 atoms, 400 k-points, 136 bands, k·p interpolation between the k-points): 1.9 min on 4 vCPUs (AMD EPYC)."]}}